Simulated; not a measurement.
{"formula": "Hf2GaTe", "space_group": "Cmcm", "property": "relaxed structure and formation energy", "method": {"name": "r²SCAN+rVV10", "program": "dft", "known_error": "On layered crystals in our tests, it missed measured formation enthalpies by 0.08 eV per atom and volumes by 1.9% on average. Its competing phases and elements may have used any of our builds. Put on one zero, their energies agreed within 0.13 meV per atom in nine of ten, but about one magnetic run in fifty ended in another state."}, "notes": ["A learned potential took the relaxation's first steps, and DFT finished it. No distortion of lower symmetry was looked for, except any that an order of spins or orbitals brings, so the crystal may be unstable against one.", "The values with spin–orbit coupling rest on a further run, with no atom moved. All the others leave it out.", "The hull is built from a list of measured and predicted phases of these elements, in the same method. Most of those were relaxed by a learned potential and then loosely by DFT, which in a few left the potential's cell as it was.", "In our tests the cohesive energies of 22 transition metals missed by 0.4 eV per atom on average, and a compound carries its elements' errors in proportion.", "The states at the Fermi level are averaged over about 0.1 eV.", "A label such as Hf1 counts that element's sites, in the structure's order.", "The formation energy is relative to hcp Hf, α-Ga and trigonal Te.", "Our list of phases has no other structure of this formula, so none was compared."], "structure": {"cell": {"a": 3.729, "b": 24.535, "c": 3.767}, "sites": [["Hf", "4c", 0, 0.065, 0.25], ["Hf", "4c", 0, 0.359, 0.25], ["Ga", "4c", 0, 0.4686, 0.25], ["Te", "4c", 0, 0.1903, 0.25]], "relaxed_in": "r²SCAN+rVV10", "before_relaxation": {"source": "a guess, made by putting other elements into another crystal's structure, and relaxing or resizing it with learned potentials", "space_group": "Cmcm", "cell": {"a": 3.726, "b": 24.76, "c": 3.814}, "sites": [["Hf", "4c", 0, 0.0635, 0.25], ["Hf", "4c", 0, 0.3601, 0.25], ["Ga", "4c", 0, 0.4689, 0.25], ["Te", "4c", 0, 0.1881, 0.25]]}}, "values": {"formation_energy_eV_per_atom": -0.753, "energy_above_hull_meV_per_atom": 0, "cohesive_energy_eV_per_atom": 5.48, "band_gap_eV": 0.0, "states_at_fermi_level_per_eV_per_atom": 0.3, "unenhanced_sommerfeld_coefficient_mJ_per_K2_per_mol_of_atoms": 0.71, "density_g_per_cm3": 10.68, "volume_Å3_per_atom": 21.54, "magnetic_order": "none", "formation_energy_with_spin_orbit_eV_per_atom": -0.75, "band_gap_with_spin_orbit_eV": 0.0, "states_at_fermi_level_with_spin_orbit_per_eV_per_atom": 0.31, "dimensions_of_bonding": 2, "is_polar": false, "nearest_neighbours_Å": {"Ga–Ga": 2.43, "Hf–Ga": 2.69, "Hf–Te": 2.91}, "neighbours": {"Hf1": "6 Ga (4 at 2.78 and 2 at 3.01 Å), 1 Te at 3.07 Å and 10 Hf (4 at 3.24 and 6 at 3.70 to 3.77 Å)", "Hf2": "1 Ga at 2.69 Å, 4 Te at 2.91 Å and 8 Hf (4 at 3.24, 2 at 3.73 and 2 at 3.77 Å)", "Ga": "2 Ga at 2.43 Å (101° apart) and 7 Hf (1 at 2.69, 4 at 2.78 and 2 at 3.01 Å)", "Te": "5 Hf (4 at 2.91 and 1 at 3.07 Å)"}, "lowest_mixture_of_other_formulas": [{"formula": "HfGa", "space_group": "Cmcm", "share_of_atoms": 0.5, "formation_energy_eV_per_atom": -0.621, "structure_is_by_analogy": true}, {"formula": "Hf3Te2", "space_group": "I4/mmm", "share_of_atoms": 0.268, "formation_energy_eV_per_atom": -0.709, "structure_is_from": "the Materials Project"}, {"formula": "Hf5Te8", "space_group": "C2/m", "share_of_atoms": 0.232, "formation_energy_eV_per_atom": -0.935, "structure_is_by_analogy": true}], "energy_above_that_mixture_meV_per_atom": -36}, "notes_on_the_results": {"notes": ["Through its 1 Te, Hf1 shares corners with 4 Hf (Hf–Te–Hf 65°). Through its 4 Te, Hf2 shares edges with 4 Hf, and corners with 8 Hf (Hf–Te–Hf 65 to 131°). That count leaves out Ga.", "The strongest bonds, judged by their lengths, form layers, and the shortest contact between those is Te–Te at 3.95 Å.", "The HfGa in the mixture lies 27 meV per atom below a measured form, which is in space group Pbcm (COD 1522450).", "The relaxed crystal is itself among the listed phases, one built by analogy with a form of Sc₂GaTe.", "No lower state came from starting with parallel spins."]}, "run_times": {"relaxation_and_ground_state": ["The learned potential PET-MAD, first guess at the structure, which DFT may not use (8 atoms): 19 s on 4 vCPUs (Intel Xeon).", "r²SCAN+rVV10 single point, 4 runs (8 atoms): from 15 s (200 k-points, light settings) to 28 s (200 k-points, spin-polarised, light settings) on 4 vCPUs (AMD EPYC), summing to 84 s.", "r²SCAN+rVV10 relaxation, 2 runs (8 atoms): 17 s (200 k-points, 7 steps) and 26 s (630 k-points, 6 steps) on 16 vCPUs (AMD EPYC).", "r²SCAN+rVV10 single point with band energies (8 atoms, 432 k-points, bands at 280 k-points): 19 s on 16 vCPUs (AMD EPYC).", "r²SCAN+rVV10 single point with density of states (8 atoms, 160 k-points, 1,280-point k-mesh for the density of states): 16 s on 16 vCPUs (AMD EPYC).", "r²SCAN+rVV10+SOC single point with density of states (8 atoms, 160 k-points, 1,280-point k-mesh for the density of states): 49 s on 16 vCPUs (AMD EPYC).", "Together these used 41 vCPU-minutes."]}}